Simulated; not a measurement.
{"formula": "MgAg2Zn9", "space_group": "P6/mmm", "property": "plasma frequency and Fermi velocity", "method": {"name": "r²SCAN", "program": "The DFT code and BoltzTraP2 26.3.1", "known_error": "In our tests on 28 metals, its plasma frequencies missed the measured ones by 13% in the median and were mostly too high, most of all in the magnets Fe and FeSn, at 1.7 and 2.6 times the measured."}, "notes": ["BoltzTraP2 interpolated the bands from 1584 irreducible k-points. The sums over the Fermi surface are at 300 K, without spin–orbit coupling. The plasma frequency is Drude's, unscreened. All electrons are taken to have one mean free path λ, which isn't calculated. Correlations that make electrons heavier are left out."], "structure": {"cell": {"a": 8.689, "c": 2.853}, "sites": [["Mg", "1a", 0, 0, 0], ["Ag", "2c", "1/3", "2/3", 0], ["Zn", "3f", 0.5, 0, 0], ["Zn", "6m", 0.1741, 0.3482, 0.5]], "relaxed_in": "r²SCAN", "starting_structure": "a calculated one from the Alexandria database"}, "values": {"plasma_frequency_eV": 7.55, "rms_fermi_velocity_1e5_m_per_s": 12.2, "resistivity_times_mean_free_path_1e-16_ohm_m2": 11.1, "lowest_plasma_frequency_eV": 7.53, "highest_plasma_frequency_eV": 7.6, "resistivity_times_mean_free_path_along_best_axis_1e-16_ohm_m2": 10.4, "resistivity_times_mean_free_path_along_worst_axis_1e-16_ohm_m2": 11.4}, "ground_state": {"method": "r²SCAN", "program": "dft", "energy_above_hull_meV_per_atom": 83, "magnetic_order": "none"}, "notes_on_the_results": {"notes": ["The plasma frequency is 7.53 eV in the ab plane and 7.60 along c, with a root mean square of 7.55. On their own k-mesh, these sums have 0.23 states per eV and atom at the Fermi level.", "The resistivity times λ is 11.4 × 10⁻¹⁶ Ω m² in the ab plane and 10.4 along c, with a harmonic mean of 11.1."]}, "run_times": {"this_property": ["r²SCAN single point with band energies (12 atoms, 350 k-points, bands at 54 k-points): 26 s on 4 vCPUs (Intel Xeon).", "r²SCAN single point with band energies, 10 runs (12 atoms, 350 k-points): from 10 s (bands at 621 k-points) to 39 s (bands at 320 k-points) on 16 vCPUs, summing to 3.7 min.", "BoltzTraP2, band interpolation and Boltzmann transport, 5 runs (12 atoms, 7 bands): from 21 s (54 irreducible k-points) to 63 s (1,584 irreducible k-points) on 4 vCPUs (AMD EPYC), summing to 2.6 min.", "Together these used 71 vCPU-minutes."]}}